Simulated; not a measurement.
{"formula": "CaMg(CO3)2", "space_group": "R-3", "property": "the cohesive energy", "method": {"name": "diffusion Monte Carlo on cohesion, starting from the crystal as relaxed in r²SCAN", "program": "QMCPACK 4.4.0; Quantum ESPRESSO 7.5", "as_run": ["QMCPACK calculated the energy by diffusion Monte Carlo, with the nodes of LDA's orbitals, for the structure that r²SCAN relaxed, and moved no atom."], "by_quantity": ["cohesive energy: diffusion Monte Carlo"], "in_general": "Fixed-node diffusion Monte Carlo on LDA's orbitals with ccECP pseudopotentials, extrapolated from two supercells and two time steps, without vibrations or spin–orbit coupling. In our tests this set-up missed twelve simple crystals' measurements without zero-point energy (Goldzak et al., 2022) by 0.05 eV per atom on average and 0.12 at most. r²SCAN's average was 0.06. This set-up missed some compounds of Ti or later groups' metals by up to 0.8. Quantum ESPRESSO gives the crystal's orbitals and size corrections, and QMCPACK its energy. The free atoms are QMCPACK's on PySCF's orbitals, or PySCF's alone for H, Li, Be, Na and Mg. Our own scripts extrapolate the energies.", "caveats": ["The error is that of the walks' statistics and of the extrapolation from two supercells to an endless crystal, with an allowance for the fixed nodes and the pseudopotentials. That allowance, 0.06 eV per atom, mostly cancels between two forms of one formula. But a run scatters by about 0.02, or about its statistical error where that is larger, and such scatter doesn't cancel."]}, "notes": ["QMCPACK calculated the energy by diffusion Monte Carlo, with the nodes of LDA's orbitals, for the structure that r²SCAN relaxed, and moved no atom.", "The error is that of the walks' statistics and of the extrapolation from two supercells to an endless crystal, with an allowance for the fixed nodes and the pseudopotentials. That allowance, 0.06 eV per atom, mostly cancels between two forms of one formula. But a run scatters by about 0.02, or about its statistical error where that is larger, and such scatter doesn't cancel. The statistical error is a chosen aim, which longer walks would lower."], "structure": {"cell": {"a": 4.81, "c": 15.938}, "sites": [["Ca", "3a", 0, 0, 0], ["Mg", "3b", 0, 0, 0.5], ["C", "6c", 0, 0, 0.2427], ["O", "18f", 0.0344, 0.2827, 0.2437]], "relaxed_in": "r²SCAN", "starting_structure": "a measured one from the Crystallography Open Database"}, "values": {"cohesive_energy_by_diffusion_Monte_Carlo_in_eV_per_atom": 5.84, "correction_by_diffusion_Monte_Carlo_to_the_cohesive_energy_in_eV_per_atom": -0.09}, "notes_on_the_results": {"notes": ["Cohesive energy by diffusion Monte Carlo: 5.84 ± 0.08 eV per atom, from free atoms with the same pseudopotentials, without zero-point motion.", "r²SCAN itself gives 5.93 eV per atom, so the correction by diffusion Monte Carlo is −0.09 ± 0.08.", "The walks were in supercells of 10 and 40 atoms at a time step of 0.025 Ha⁻¹, and in the smaller at 0.05 too. Their cohesive energies were first corrected in LDA, by −0.030 and +0.003 eV per atom for their k-points, and by −0.724 and −0.181 for their size, after Kwee, Zhang and Krakauer (2008). The extrapolation to an endless crystal then changes the larger's by +0.038, and that to no time step by −0.045. The walks' statistics alone give an error of 0.016."], "on_the_method": {"uncertainty_of_the_calculation": {"cohesive energy": "0.08 eV per atom"}}}, "run_times": {"this_calculation": ["Quantum ESPRESSO, LDA ground states without and with the KZK finite-size correction (10 atoms, 144 k-points, 420 Ry cutoff): 5.7 min on 16 vCPUs (AMD EPYC)."]}}